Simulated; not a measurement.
{"formula": "SrIn2Ga", "space_group": "Amm2", "property": "Bader charges", "method": {"name": "r²SCAN, with Bader's analysis of the density", "program": "our DFT code", "known_error": "In our tests on over 100 crystals, our DFT code's and VASP's mean charges of an element differed by 0.01 e in the median, and by about 0.3 e at most, in perchlorates, where our DFT code's match a calculation with all the electrons."}, "notes": ["Sites are numbered by element in the order of the structure's list, and are given only where an element's atoms differ by 0.05 e or more.", "A Bader charge is not an oxidation state: in a salt it's usually smaller, and in an alloy it also counts how the atoms share the space.", "Our own script averages the atoms' charges, and gives any maximum of the density on a bond between two like atoms of a non-metal or metalloid to those atoms.", "Electrons between the atoms, as in an electride, count as an atom's unless the density has a maximum there."], "values": {"mean_charges_e": {"Sr": 1.33, "In": -0.41, "Ga": -0.51}, "charges_of_unlike_sites_e": {"In1": -0.32, "In2": -0.38, "In3": -0.47}, "mean_basin_volumes_Å3": {"Sr": 20.6, "In": 29.7, "Ga": 26.5}}, "structure": {"cell": {"a": 7.397, "b": 4.841, "c": 11.905}, "sites": [["Sr", "2a", 0, 0, 0], ["Sr", "2b", 0.5, 0, 0.1767], ["In", "2a", 0, 0, 0.2869], ["In", "2b", 0.5, 0, 0.8797], ["In", "4c", 0.2983, 0, 0.4754], ["Ga", "4c", 0.1899, 0, 0.7063]], "relaxed_in": "r²SCAN", "starting_structure": "a calculated one from the Alexandria database"}, "ground_state": {"method": "r²SCAN", "program": "our DFT code", "energy_above_hull_meV_per_atom": 102, "magnetic_order": "none"}, "run_times": {"this_property": ["Our DFT code, r²SCAN single point with Bader charges (8 atoms, 480 k-points): 43 s on 4 vCPUs (AMD EPYC)."]}}